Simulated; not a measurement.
{"molecule": "RuF(NH2)", "what": "How amidofluororuthenium ionises, takes up an electron and breaks into ions, in the gas", "formula": "H2FNRu", "ligands": {"NH2": "amido"}, "about": "Each species is calculated as one molecule in vacuum, in its lowest form found. Molecules are chosen to fill series, and some have never been made.", "series": ["The ions of MF(NH2), in the gas", "The ions of Ru(NH2)X, in the gas", "The ions of RuFX, in the gas", "The ions of RuFₙ(NH2), in the gas", "The ions of RuF₂₋ₙ(NH2)ₙ, in the gas", "Ions by the loss of F from MF(NH2), in the gas", "Ions by the loss of X from Ru(NH2)X, in the gas", "Ions by the loss of F from RuFX, in the gas", "Ions by the loss of F from RuFₙ(NH2), in the gas", "Ions by the loss of NH2 from MF(NH2), in the gas", "Ions by the loss of NH2 from Ru(NH2)X, in the gas", "Ions by the loss of X from RuFX, in the gas", "Ions by the loss of NH2 from RuFₙ(NH2), in the gas"], "method": {"program": "PySCF 2.15.1, with density fitting. Our own code converges most of its orbitals, by direct minimisation, moves the atoms, and does some of its sums in a faster order.", "structures": "Relaxed in ωB97X-D3(BJ) and def2-TZVP (def2-SVP on C and H past 12 atoms), with core potentials beyond Kr, and with diffuse s and p functions for an anion. Differences of its forces gave the harmonic vibrations. Hirshfeld's charges and spins rest on spherical, spin-restricted Hartree–Fock atoms in their ground configurations, with fractional fillings.", "search": "A neutral's shapes, conformers and spins were searched with the learned potential OrbMol-v2, and then with DFT. Each ion was relaxed in its likely spins, first in def2-SVP, from the neutral's structure, from forms that the potential proposed and, with up to 8 atoms, from stretched and bent ones. It's the lowest form that any start reached, even if its bonds changed. Other isomers weren't searched for, and may lie lower.", "energies": "Differences of single points on those structures, with all electrons and scalar relativity (X2C), in x2c-TZVPPall with diffuse s, p and d functions (on H, x2c-TZVPall with a diffuse s). Each electronic state is the lowest found in ωB97X-D3(BJ), and the other methods start from it. Open shells are unrestricted, and so is a singlet where that was found to lower it. The main method is ωB97M-V, whose VV10 term is added after convergence, and B2GP-PLYP is a double hybrid. Each species has the spin that is lowest in ωB97M-V, unless all three other functionals put another lower. PBE0, and r²SCAN more so, tend to spread a hole or an extra electron too widely, which makes such ions too stable. An anion counts only if it holds its electron, in ωB97M-V and at its own structure, since the energy of one that doesn't depends on the basis.", "CCSD(T)": "On BHandHLYP's determinant of the same state, in x2c-QZVPPall with diffuse s to f functions (on H, x2c-TZVPPall with diffuse s and p). The empty orbitals are cut to the natural ones with fillings over about 10⁻⁴, and MP2 adds the rest. The valence is correlated, with the outer core of groups 1 to 12 and the filled d shell of groups 13 and 14. It isn't extrapolated to a complete basis.", "shared_terms": "Every method's value includes the same spin–orbit shift, from two-component X2C with Boettger's screening, in a split-valence basis, with 30% exact and 70% non-collinear Slater exchange, whose spin part is scaled where a transition metal's spin would otherwise change. In tests that scaling itself lowered a state by up to 0.14 eV (2% of an ionisation energy), and which states had it isn't recorded. The shift can also miss much of a degenerate level's lowering, which matters most in small radicals of heavy metals. Adiabatic values and thresholds are for 0 K, with the same unscaled zero-point energies. Vertical ones have none. An affinity is positive where the anion lies below the neutral.", "neutrals_whose_search_was_refined_in_PBE0-D3(BJ)_in_dft": ["RuF", "NH2"]}, "checks_against_measurements": ["On 24 measured vertical ionisation energies of transition metals' compounds (d⁰ and d¹⁰ halides and oxides, metallocenes and two carbonyls), ωB97M-V is off by a mean of 0.22 eV (2.3%), which passes the limit of 5% that was set beforehand, as do its trends. It had no case like this one, so this counts as unchecked.", "On 23 measured adiabatic ionisation energies of transition metals' compounds (small oxides, carbonyls, Cp compounds and three monofluorides), ωB97M-V is off by a mean of 0.22 eV (2.9%), which passes the limit of 5% that was set beforehand, as do its trends. It had no case like this one, so this counts as unchecked.", "On 36 measured adiabatic electron affinities of transition metals' compounds (mostly oxides and carbonyls, with only two halides), ωB97M-V is off by a mean of 0.20 eV (9.8%), which passes the limit of 12% that was set beforehand, as do its trends. It had no case like this one, so this counts as unchecked.", "On 14 measured vertical detachment energies (two thirds of them of metal halides' closed-shell anions), ωB97M-V is off by a mean of 0.13 eV (2.7%), but that is too few to judge. It gave no value for 1 more. Its mean signed error is -2.0%, and its largest is 0.22 eV. Its differences between related molecules are 17% off, and 5 of the 5 that are clearly not zero have the right sign. The other methods' mean errors are PBE0-D3(BJ) 11.1% on 14, r²SCAN-D4 15.0% on 14, B2GP-PLYP-D3(BJ) 5.4% on 14, CCSD(T) 1.2% on 14.", "On 16 measured thresholds of dissociative ionisation (of halomethanes, three hydrides and three carbonyls), ωB97M-V is off by a mean of 0.25 eV (2.1%), which passes the limit of 3% that was set beforehand, as do its trends. It had no case like this one, so this counts as unchecked.", "Vertical affinities and the other thresholds have no check of their own."], "check_of_the_search": "120 of these molecules, of up to 25 atoms, were drawn at random and calculated again from other starts, with twice the search. Of 63 main-group ones, 59 kept their ionisation energies and adiabatic affinity within 0.05 eV (about 0.5% of an ionisation energy), and in 1 a value changed by over 0.2 eV or only one search found the ion. Of 57 with a transition metal, 54 kept their ionisation energies and adiabatic affinity within 0.05 eV (about 0.5% of an ionisation energy), and in none a value changed by over 0.2 eV or only one search found the ion.", "check_in_a_second_code": "Psi4 1.11 repeated ωB97M-V's single points for 56 small molecules drawn at random, from its own first guess and with no search for the electronic state. Of 99 adiabatic ionisation energies and affinities, 88 agree within 0.02 eV (about 0.2% of an ionisation energy, or 1% of an affinity), and 9 differ by over 0.1 eV. In 8 of those Psi4's total energies are the higher, as they would be if it stopped in a higher state. The median difference is 0.3 meV. ", "doubts": ["Some of these results are doubtful; see the notes after them."], "ionisation": {"vertical_ionisation_energy": {"eV": {"ωB97M-V": 8.87, "PBE0-D3(BJ)": 8.81, "r²SCAN-D4": 8.66, "B2GP-PLYP-D3(BJ)": 8.99, "CCSD(T)": 8.89}, "agreement": "They agree on its sign, and span 0.33 eV (4% of ωB97M-V's).", "of_which_eV": {"spin–orbit": -0.01}}, "adiabatic_ionisation_energy": {"eV": {"ωB97M-V": 8.71, "PBE0-D3(BJ)": 8.62, "r²SCAN-D4": 8.46, "B2GP-PLYP-D3(BJ)": 8.88, "CCSD(T)": 8.68}, "agreement": "They agree on its sign, and span 0.42 eV (5% of ωB97M-V's).", "of_which_eV": {"zero-point": 0.05, "spin–orbit": 0.02}}, "the_ion's_relaxation_from_the_neutral's_structure_in_ωB97M-V_eV": -0.24, "the_orbital_that_is_emptied_in_ωB97M-V": {"percent_on": {"N 2p": 78, "Ru 4d": 18}, "rms_radius_Å": 1.4, "without_that_electron_it_is_a": "quartet"}}, "attachment": {"vertical_electron_affinity": {"eV": {"ωB97M-V": 1.51, "PBE0-D3(BJ)": 1.34, "r²SCAN-D4": 1.39, "B2GP-PLYP-D3(BJ)": 1.52, "CCSD(T)": 1.57}, "agreement": "They agree on its sign, and span 0.23 eV (15% of ωB97M-V's).", "of_which_eV": {"spin–orbit": 0.01}}, "adiabatic_electron_affinity": {"eV": {"ωB97M-V": 1.61, "PBE0-D3(BJ)": 1.41, "r²SCAN-D4": 1.47, "B2GP-PLYP-D3(BJ)": 1.61, "CCSD(T)": 1.65}, "agreement": "They agree on its sign, and span 0.24 eV (15% of ωB97M-V's).", "of_which_eV": {"zero-point": 0.02, "spin–orbit": 0.0}}, "anion's_vertical_detachment_energy": {"eV": {"ωB97M-V": 1.73, "PBE0-D3(BJ)": 1.55, "r²SCAN-D4": 1.59, "B2GP-PLYP-D3(BJ)": 1.74, "CCSD(T)": 1.76}, "agreement": "They agree on its sign, and span 0.21 eV (12% of ωB97M-V's).", "of_which_eV": {"spin–orbit": 0.01}}, "the_ion's_relaxation_from_the_neutral's_structure_in_ωB97M-V_eV": -0.08, "the_extra_electron's_orbital_in_the_relaxed_anion_in_ωB97M-V": {"percent_on": {"Ru 5s": 52, "Ru 4d": 42}, "rms_radius_Å": 1.8, "without_that_electron_it_is_a": "quintet"}}, "breaking": {"a_threshold_is": "The least energy that an electron has to bring, for two parts at rest in their lowest forms. An ion can appear later than that, since no barrier or rate of breaking is calculated, and attachment happens only at the molecule's resonances, which aren't calculated either. A negative threshold means that the step gives out energy. To break a bond into neutrals or an ion pair, an electron usually has to excite the molecule first, which can take several eV more than the energy given. Only the breaks that are listed were calculated, and another, such as one within a ligand or the loss of H2 or HX, may need less.", "breaks": [{"parts": [{"species": "Ru(NH2)", "name": "amidoruthenium", "spins": {"Ru(NH2)": "quartet", "Ru(NH2)⁺": "quintet", "Ru(NH2)⁻": "triplet"}, "in_ωB97M-V_eV": {"adiabatic ionisation energy": 7.3, "adiabatic electron affinity": 0.73}}, {"species": "F", "name": "fluorine atom", "spins": {"F": "doublet", "F⁺": "triplet", "F⁻": "singlet"}, "in_ωB97M-V_eV": {"adiabatic ionisation energy": 17.43, "adiabatic electron affinity": 3.34}}], "thresholds": [{"bond dissociation energy at 0 K": "RuF(NH2) → Ru(NH2) + F", "eV": {"ωB97M-V": 4.94, "PBE0-D3(BJ)": 4.94, "r²SCAN-D4": 5.17, "B2GP-PLYP-D3(BJ)": 4.99, "CCSD(T)": 5.12}, "agreement": "They agree on its sign, and span 0.23 eV (5% of ωB97M-V's).", "of_which_eV": {"zero-point": -0.07, "spin–orbit": -0.02}}, {"dissociative ionisation": "e⁻ + RuF(NH2) → Ru(NH2)⁺ + F + 2 e⁻", "eV": {"ωB97M-V": 12.24, "PBE0-D3(BJ)": 12.19, "r²SCAN-D4": 12.42, "B2GP-PLYP-D3(BJ)": 12.24, "CCSD(T)": 12.39}, "agreement": "They agree on its sign, and span 0.23 eV (2% of ωB97M-V's).", "of_which_eV": {"zero-point": -0.05, "spin–orbit": 0.01}, "dissociation_energy_of_RuF(NH2)⁺_into_these_in_ωB97M-V_eV": 3.53}, {"dissociative ionisation": "e⁻ + RuF(NH2) → Ru(NH2) + F⁺ + 2 e⁻", "eV": {"ωB97M-V": 22.37, "PBE0-D3(BJ)": 22.37, "r²SCAN-D4": 22.69, "B2GP-PLYP-D3(BJ)": 22.36, "CCSD(T)": 22.45}, "agreement": "They agree on its sign, and span 0.33 eV (1% of ωB97M-V's).", "of_which_eV": {"zero-point": -0.07, "spin–orbit": -0.01}, "dissociation_energy_of_RuF(NH2)⁺_into_these_in_ωB97M-V_eV": 13.66}, {"dissociative attachment": "e⁻ + RuF(NH2) → Ru(NH2)⁻ + F", "eV": {"ωB97M-V": 4.2, "PBE0-D3(BJ)": 4.23, "r²SCAN-D4": 4.33, "B2GP-PLYP-D3(BJ)": 4.3, "CCSD(T)": 4.21}, "agreement": "They agree on its sign, and span 0.13 eV (3% of ωB97M-V's).", "of_which_eV": {"zero-point": -0.07, "spin–orbit": -0.12}, "dissociation_energy_of_RuF(NH2)⁻_into_these_in_ωB97M-V_eV": 5.81}, {"dissociative attachment": "e⁻ + RuF(NH2) → Ru(NH2) + F⁻", "eV": {"ωB97M-V": 1.6, "PBE0-D3(BJ)": 1.72, "r²SCAN-D4": 1.88, "B2GP-PLYP-D3(BJ)": 1.64, "CCSD(T)": 1.78}, "agreement": "They agree on its sign, and span 0.28 eV (17% of ωB97M-V's).", "of_which_eV": {"zero-point": -0.07, "spin–orbit": -0.01}, "dissociation_energy_of_RuF(NH2)⁻_into_these_in_ωB97M-V_eV": 3.21}, {"ion pair": "e⁻ + RuF(NH2) → Ru(NH2)⁺ + F⁻ + e⁻", "eV": {"ωB97M-V": 8.9, "PBE0-D3(BJ)": 8.97, "r²SCAN-D4": 9.14, "B2GP-PLYP-D3(BJ)": 8.89, "CCSD(T)": 9.05}, "agreement": "They agree on its sign, and span 0.25 eV (3% of ωB97M-V's).", "of_which_eV": {"zero-point": -0.05, "spin–orbit": 0.01}}]}, {"parts": [{"species": "RuF", "name": "ruthenium monofluoride", "spins": {"RuF": "quartet", "RuF⁺": "quintet", "RuF⁻": "quintet"}, "in_ωB97M-V_eV": {"adiabatic ionisation energy": 8.32, "adiabatic electron affinity": 1.13}}, {"species": "NH2", "name": "amino radical", "spins": {"NH2": "doublet", "NH2⁺": "triplet", "NH2⁻": "singlet"}, "in_ωB97M-V_eV": {"adiabatic ionisation energy": 11.11, "adiabatic electron affinity": 0.67}}], "thresholds": [{"bond dissociation energy at 0 K": "RuF(NH2) → RuF + NH2", "eV": {"ωB97M-V": 3.2, "PBE0-D3(BJ)": 3.37, "r²SCAN-D4": 3.47, "B2GP-PLYP-D3(BJ)": 3.37, "CCSD(T)": 3.5}, "agreement": "They agree on its sign, and span 0.30 eV (9% of ωB97M-V's).", "of_which_eV": {"zero-point": -0.14, "spin–orbit": -0.16}}, {"dissociative ionisation": "e⁻ + RuF(NH2) → RuF⁺ + NH2 + 2 e⁻", "eV": {"ωB97M-V": 11.52, "PBE0-D3(BJ)": 11.58, "r²SCAN-D4": 11.63, "B2GP-PLYP-D3(BJ)": 11.57, "CCSD(T)": 11.64}, "agreement": "They agree on its sign, and span 0.12 eV (1% of ωB97M-V's).", "of_which_eV": {"zero-point": -0.13, "spin–orbit": 0.0}, "dissociation_energy_of_RuF(NH2)⁺_into_these_in_ωB97M-V_eV": 2.81}, {"dissociative ionisation": "e⁻ + RuF(NH2) → RuF + NH2⁺ + 2 e⁻", "eV": {"ωB97M-V": 14.31, "PBE0-D3(BJ)": 14.46, "r²SCAN-D4": 14.56, "B2GP-PLYP-D3(BJ)": 14.45, "CCSD(T)": 14.63}, "agreement": "They agree on its sign, and span 0.32 eV (2% of ωB97M-V's).", "of_which_eV": {"zero-point": -0.2, "spin–orbit": -0.16}, "dissociation_energy_of_RuF(NH2)⁺_into_these_in_ωB97M-V_eV": 5.6}, {"dissociative attachment": "e⁻ + RuF(NH2) → RuF⁻ + NH2", "eV": {"ωB97M-V": 2.07, "PBE0-D3(BJ)": 2.12, "r²SCAN-D4": 2.02, "B2GP-PLYP-D3(BJ)": 2.04, "CCSD(T)": 1.94}, "agreement": "They agree on its sign, and span 0.18 eV (9% of ωB97M-V's).", "of_which_eV": {"zero-point": -0.15, "spin–orbit": -0.01}, "dissociation_energy_of_RuF(NH2)⁻_into_these_in_ωB97M-V_eV": 3.68}, {"dissociative attachment": "e⁻ + RuF(NH2) → RuF + NH2⁻", "eV": {"ωB97M-V": 2.53, "PBE0-D3(BJ)": 2.83, "r²SCAN-D4": 2.94, "B2GP-PLYP-D3(BJ)": 2.72, "CCSD(T)": 2.78}, "agreement": "They agree on its sign, and span 0.41 eV (16% of ωB97M-V's).", "of_which_eV": {"zero-point": -0.15, "spin–orbit": -0.16}, "dissociation_energy_of_RuF(NH2)⁻_into_these_in_ωB97M-V_eV": 4.14}, {"ion pair": "e⁻ + RuF(NH2) → RuF⁺ + NH2⁻ + e⁻", "eV": {"ωB97M-V": 10.84, "PBE0-D3(BJ)": 11.04, "r²SCAN-D4": 11.1, "B2GP-PLYP-D3(BJ)": 10.93, "CCSD(T)": 10.92}, "agreement": "They agree on its sign, and span 0.26 eV (2% of ωB97M-V's).", "of_which_eV": {"zero-point": -0.14, "spin–orbit": 0.0}}]}], "notes": ["In ωB97M-V the lowest dissociative ionisation here is e⁻ + RuF(NH2) → RuF⁺ + NH2 + 2 e⁻, at 11.52 eV. It's the lowest in the other methods too.", "In ωB97M-V the lowest dissociative attachment here is e⁻ + RuF(NH2) → Ru(NH2) + F⁻, at 1.60 eV. It's the lowest in the other methods too."]}, "structures": [{"species": "RuF(NH2)", "spin": "quintet", "⟨S²⟩_in_ωB97M-V": 6.01, "spins_relaxed": ["singlet", "triplet", "quintet"], "electronic_energies_of_other_low_spins_over_this_one_eV": {"triplet": {"ωB97M-V": 0.33, "PBE0-D3(BJ)": 0.45, "r²SCAN-D4": 0.45, "B2GP-PLYP-D3(BJ)": 0.49}}, "starts_relaxed": {"by the learned potential": 58, "by DFT": 15}, "in_ωB97X-D3(BJ)": {"parts": [{"part": "Ru", "count": 1, "Hirshfeld_charge_e": 0.56, "Hirshfeld_spin": 3.49}, {"part": "F", "count": 1, "distances_Å": {"Ru–F": 1.904}, "Hirshfeld_charge_e": -0.37, "Hirshfeld_spin": 0.18}, {"part": "NH2", "count": 1, "distances_Å": {"Ru–N": 1.941}, "Hirshfeld_charge_e": -0.2, "Hirshfeld_spin": 0.32}], "angles_degrees": {"F–Ru–N": [180]}, "zero_point_energy_eV": 0.698, "harmonic_wavenumbers_cm⁻¹": "94 134 378 585 599 665 1561 3580 3668", "atoms_Å": "Ru 0.000 0.000 0.000; F 1.544 -0.722 -0.849; N -1.574 0.732 0.869; H -2.342 0.188 1.234; H -1.749 1.714 1.029"}}, {"species": "RuF(NH2)⁺", "spin": "quartet", "⟨S²⟩_in_ωB97M-V": 3.77, "spins_relaxed": ["doublet", "quartet", "sextet"], "electronic_energies_of_other_low_spins_over_this_one_eV": {"doublet": {"ωB97M-V": 0.17, "PBE0-D3(BJ)": 0.33, "r²SCAN-D4": 0.42, "B2GP-PLYP-D3(BJ)": 0.25, "note": "This is a mixture of spins (⟨S²⟩ is 0.96 in ωB97M-V), so the pure doublet's gap may differ much."}}, "starts_relaxed": {"by the learned potential": 54, "by DFT": 15}, "in_ωB97X-D3(BJ)": {"parts": [{"part": "Ru", "count": 1, "Hirshfeld_charge_e": 0.99, "Hirshfeld_spin": 2.67}, {"part": "F", "count": 1, "distances_Å": {"Ru–F": 1.792}, "Hirshfeld_charge_e": -0.16, "Hirshfeld_spin": 0.24}, {"part": "NH2", "count": 1, "distances_Å": {"Ru–N": 1.824}, "Hirshfeld_charge_e": 0.17, "Hirshfeld_spin": 0.08}], "angles_degrees": {"F–Ru–N": [121]}, "zero_point_energy_eV": 0.752, "harmonic_wavenumbers_cm⁻¹": "109 354 720 759 773 815 1576 3463 3559", "atoms_Å": "Ru 0.000 0.000 0.000; F 1.686 -0.474 0.379; N -1.093 0.711 1.276; H -1.509 0.132 2.006; H -0.984 1.674 1.595"}}, {"species": "RuF(NH2)⁻", "spin": "quartet", "⟨S²⟩_in_ωB97M-V": 3.78, "spins_relaxed": ["doublet", "quartet", "sextet"], "starts_relaxed": {"by the learned potential": 54, "by DFT": 12}, "in_ωB97X-D3(BJ)": {"parts": [{"part": "Ru", "count": 1, "Hirshfeld_charge_e": -0.12, "Hirshfeld_spin": 2.75}, {"part": "F", "count": 1, "distances_Å": {"Ru–F": 1.975}, "Hirshfeld_charge_e": -0.47, "Hirshfeld_spin": 0.11}, {"part": "NH2", "count": 1, "distances_Å": {"Ru–N": 2.003}, "Hirshfeld_charge_e": -0.41, "Hirshfeld_spin": 0.14}], "angles_degrees": {"F–Ru–N": [178]}, "zero_point_energy_eV": 0.673, "harmonic_wavenumbers_cm⁻¹": "124 127 342 486 553 559 1532 3530 3611", "atoms_Å": "Ru 0.000 0.000 0.000; F 1.557 -0.729 -0.971; N -1.549 0.727 1.041; H -2.439 0.249 0.960; H -1.733 1.722 0.981"}}], "notes_on_the_results": {"doubts": ["In the reference determinant of B2GP-PLYP-D3(BJ), RuF(NH2)⁺ is a mixture of spins (⟨S²⟩ is 4.07, against 3.75 for a pure quartet), which makes B2GP-PLYP-D3(BJ) less sure.", "The methods disagree on the spin of Ru(NH2)⁻: the quintet is lower in B2GP-PLYP-D3(BJ), by up to 0.04 eV. The relaxed Ru(NH2)⁻ is taken as the triplet in every method.", "In ωB97M-V, Ru(NH2)⁻ is a mixture of spins (⟨S²⟩ is 2.43, against 2.00 for a pure triplet), and no energy is corrected for that.", "In ωB97M-V, RuF(NH2)⁺ at the neutral's structure is a mixture of spins (⟨S²⟩ is 4.27, against 3.75 for a pure quartet), and no energy is corrected for that.", "In r²SCAN-D4, RuF(NH2) at the anion's structure slid away from the electronic state that it started in."]}, "run_times": ["search over shapes, conformers and spins, with the learned potential OrbMol-v2, 2 runs (4 to 5 atoms): 19 to 20 s each on 4 vCPUs (AMD EPYC).", "ωB97X-D3(BJ) relaxations of a neutral species, with its vibrations, and its single points in four functionals and with spin–orbit coupling, and its ions at that structure, its Hartree–Fock orbitals and its dipole in small fields, in PySCF, 5 runs (1 to 5 atoms): 14 to 800 s each on 4 vCPUs (AMD EPYC, Intel Xeon).", "CCSD(T) in a quadruple-zeta basis, in PySCF, 12 runs (2 to 5 atoms): 40 to 381 s each on 8 vCPUs (AMD EPYC, Intel Xeon).", "search over the ions' shapes, conformers and spins, with the learned potential OrbMol-v2, 3 runs (3 to 5 atoms): 16 to 41 s each on 4 vCPUs (AMD EPYC).", "ωB97X-D3(BJ) relaxations of a cation, with its vibrations, and its single points in four functionals and with spin–orbit coupling, in PySCF, 5 runs (1 to 5 atoms): 10 to 739 s each on 4 vCPUs (AMD EPYC, Intel Xeon).", "ωB97X-D3(BJ) relaxations of an anion, with its vibrations, and its single points in four functionals and with spin–orbit coupling, in PySCF, 5 runs (1 to 5 atoms): 13 to 662 s each on 4 vCPUs (AMD EPYC, Intel Xeon).", "CCSD(T) in a quadruple-zeta basis, in PySCF, 6 runs (1 to 3 atoms): 7 to 10 s each on 4 vCPUs (AMD EPYC)."]}